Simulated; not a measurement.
{"formula": "MgTi2O5", "space_group": "Cmcm", "property": "the elastic constants, and the bulk, shear and Young's moduli", "method": {"name": "small strains, starting from the crystal as relaxed in PBE+D3", "program": "our DFT code", "run_in": "PBE+D3", "as_run": ["Our DFT code strained the relaxed crystal, in PBE+D3."], "in_general": "The cell is strained slightly along each independent direction, its atoms are relaxed, and the elastic constants are read from the stresses, in the ground state's own method and magnetic order. The moduli are Hill's means for a dense polycrystal at 0 K. They say how a perfect crystal gives at first, and nothing of when it yields or breaks. Our DFT code, VASP or ABINIT gives the forces and stresses, and our own scripts fit the constants to them. Outside our DFT code they also relax the atoms, and they correct VASP's stress for its cutoff.", "caveats": ["Real samples have Mg and Ti partly exchanged. This is the fully ordered structure."]}, "notes": ["Our DFT code strained the relaxed crystal, in PBE+D3."], "values": {"bulk_modulus_in_GPa": 168, "shear_modulus_in_GPa": 73, "Young's_modulus_in_GPa": 190}, "structure": {"cell": {"a": 3.731, "b": 9.75, "c": 10.034}, "sites": [["Mg", "4c", 0, 0.1964, 0.25], ["Ti", "8f", 0, 0.1323, 0.5673], ["O", "4c", 0, 0.7832, 0.25], ["O", "8f", 0, 0.0466, 0.1135], ["O", "8f", 0, 0.3145, 0.0621]], "relaxed_in": "PBE+D3", "starting_structure": "a calculated one from the Materials Project"}, "notes_on_the_results": {"notes": ["Elastic constants in GPa (atoms relaxed under strains of about 1%, x along a and y in the plane of a and b): C₁₁ = 315, C₁₂ = 153, C₁₃ = 106, C₂₂ = 274, C₂₃ = 88.6, C₃₃ = 250, C₄₄ = 76.6, C₅₅ = 80.8, C₆₆ = 50.6.", "A polycrystal, by Hill's mean: bulk modulus 168 GPa, shear modulus 72.6 GPa, Young's modulus 190 GPa, Poisson's ratio 0.31."]}, "run_times": {"this_calculation": ["Our DFT code, PBE+D3 relaxation in a fixed cell for the elastic constants, 6 runs (16 atoms, 108 k-points, 6 steps): 13 to 35 s each on 16 vCPUs (Intel Xeon), summing to 2.1 min.", "Our DFT code, PBE+D3 relaxation in a fixed cell for the elastic constants (16 atoms, 108 k-points, 3 steps): 34 s on 4 vCPUs (AMD EPYC).", "Together these used 36 vCPU-minutes."]}}